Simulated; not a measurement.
{"formula": "FeNi4Cu3", "space_group": "I4/mmm", "property": "magnetic ground state among collinear orders", "method": {"name": "r²SCAN", "program": "dft", "known_error": "On metals of V to Ni other than oxides and halides in our tests, it told rightly whether a magnet has a net moment or is an antiferromagnet in 82 of 96, made strong magnets' net moments 14% too large on average, and gave moments to 13 of 22 that have no magnetic order. Its competing phases and elements may have used any of our builds. Put on one zero, their energies agreed within 0.13 meV per atom in nine of ten, but about one magnetic run in fifty ended in another state."}, "notes": ["The moments are spins alone, and a site's is that within a sphere whose radius is about 0.4 of its atom's shortest bond.", "A label such as Cu1 counts that element's sites, in the structure's order.", "Moments that are too large can reverse the polarisation's sign, as they do in iron.", "r²SCAN puts the magnetic metals Cr, Fe and Co too low in energy beside many of their compounds, so one that has been made can seem unstable, most of all where that element is among its competing phases.", "In our tests r²SCAN made most magnetic metals' net moments too large, a few by over half. A weak moment can be several times too large, and even a large one may not be real."], "caution": "Some of these results are doubtful; see the notes after them.", "values": {"magnetic_order": "ferromagnetic", "kind_of_order_is_decided_in_this_method": false, "net_moment_μB_per_formula_unit": 5.07, "magnetisation_T": 0.67, "site_moments_μB": {"Fe": 3.14, "Ni": 0.54, "Cu1": 0.08}, "spin_polarisation_at_fermi_level_percent": -42, "list_of_orders": [{"order": "parallel spins", "energy_meV_per_magnetic_atom": 0}, {"order": "spins opposed in none of the Fe–Fe pairs at 3.60 Å and all at 7.27 Å", "energy_meV_per_magnetic_atom": 0.1}, {"order": "spins opposed in 1/4 of the Fe–Fe pairs at 3.60 Å and 1/4 at 7.27 Å", "energy_meV_per_magnetic_atom": 17.2}, {"order": "spins opposed in half of the Fe–Fe pairs at 3.60 Å and 1/4 at 7.27 Å", "energy_meV_per_magnetic_atom": 32}, {"order": "spins opposed in all of the Fe–Fe pairs at 3.60 Å and half at 7.27 Å", "energy_meV_per_magnetic_atom": 55}]}, "structure": {"cell": {"a": 3.595, "c": 13.615}, "sites": [["Fe", "2a", 0, 0, 0], ["Ni", "8g", 0, 0.5, 0.1236], ["Cu", "2b", 0, 0, 0.5], ["Cu", "4e", 0, 0, 0.2506]], "relaxed_in": "r²SCAN", "starting_structure": "a calculated one from the Alexandria database"}, "ground_state": {"method": "r²SCAN", "program": "dft", "energy_above_hull_meV_per_atom": 81}, "notes_on_the_results": {"notes": ["By their coarse meshes of k-points, the list's energies can be several meV off.", "The polarisation is averaged over about 0.1 eV, and is negative since it favours the minority spin.", "The magnetic order is undecided, since the lowest states are too close to rank with confidence. One of them has opposed spins and no net moment, and the values are for another.", "This is the lowest state found from eight collinear starts. The list's distances and energies, per Fe or Ni atom, are from rougher runs with fewer k-points, on the structure relaxed from parallel spins. With the two compared states relaxed and with the full k-points, the best other state lies 0.8 meV per Fe or Ni atom higher. The list leaves out further states, from +38 up."]}}